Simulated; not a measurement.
{"formula": "AlPO4", "space_group": "P3_121", "property": "point defect", "of": {"defect": "Ti on Al's site"}, "method": {"name": "HSE06 supercell at one k-point, with the atoms held where r²SCAN left them after a search in PBEsol, and corrected for its size", "program": "VASP 6.6.1, with our DFT code for the band gap and the permittivities, and pydefect 0.10.1 for the correction", "known_error": "Twelve levels of V to Ni in five semiconductors, none an oxide or halide, lay 0.2 eV too near the valence band on average and up to 0.75."}, "notes": ["VASP then ran HSE06 on four of the defect's structures and on the perfect cell, with the atoms held. Those are the states that were stable in r²SCAN or might become so, with any other spin that lay lowest in PBEsol but that neither of the two could hold, and the hybrid hasn't tested any other charge. The valence-band top is the perfect cell's highest level, moved by r²SCAN's step from its k-point to the true top, and the gap of 7.7 eV is HSE06's by our DFT code.", "Each charge's spin was chosen at a k-point that splits degenerate levels, and in PBEsol unless another came close there, so a higher one may be the true one. Only the nearest neighbours are listed, so longer bonds may be left out.", "The remaining notes are on the crystal's structure and ground state.", "The gap in r²SCAN is typically 20 to 30% too narrow, by our tests."], "caution": "Some of these results are doubtful; see the notes after them.", "structure": {"cell": {"a": 4.952, "c": 10.972}, "sites": [["Al", "3a", 0.4658, 0, "1/3"], ["P", "3b", 0.4659, 0, "5/6"], ["O", "6c", 0.1229, 0.7069, 0.2694], ["O", "6c", 0.1557, 0.7413, 0.7833]], "relaxed_in": "r²SCAN", "starting_structure": "a measured one from the Crystallography Open Database"}, "values": {"host_band_gap_eV": 7.71, "stable_charges": null, "transition_levels": [{"charges": "+1/0", "above_valence_band_eV": 3.9, "below_conduction_band_eV": 3.81}, {"charges": "0/-2", "above_valence_band_eV": null, "below_conduction_band_eV": null}]}, "ground_state": {"method": "r²SCAN", "program": "our DFT code", "energy_above_hull_meV_per_atom": 0, "magnetic_order": "none"}, "notes_on_the_results": {"notes": ["Charges from +1 to −3 were calculated, in a supercell of 72 atoms whose images lie 9.9 Å apart. There, at one mean-value k-point, away from Γ, VASP relaxed 20 defect structures with PBEsol, and then, with r²SCAN, the best at each charge that the defect held. A relaxation stops, often at its first step in the second functional, once it is predicted to gain under 4 meV more in the first or 8 meV in the second, and that gain is counted. One that runs out of steps may have up to 50 meV left. The size correction (after Kumagai and Oba) uses a static permittivity of 4.5.", "At a charge of −1 it was run only without spin, between two states that have spin. So a lower state there may have been missed, and the level that skips it isn't settled.", "As the Fermi level rises through the gap, the defect's charge seems to go from +1 to 0, then −2. (+1/0) lies 3.90 eV above the valence-band top and 3.81 eV below the conduction-band bottom. (0/−2) isn't settled, and came out 6.50 eV above the valence-band top and 1.21 eV below the conduction-band bottom. It takes more than one electron at once, but there the charge −1 lies 0.06 eV higher, so near that a negative U isn't shown.", "Counting from the valence-band top, the study from r²SCAN's energies, in the same gap, has (+1/0) at 4.36 eV; (0/−1) at 6.00 eV; (−1/−2) at 6.68 eV.", "At a charge of +1, it has 4 O at 1.81 Å, where Al had 4 O at 1.74 Å. At a charge of 0, with one unpaired electron and 98% of the atoms' spin on one Ti, it has 4 O at 1.92 Å, where Al had 4 O at 1.74 Å. At a charge of −2, with one unpaired electron and 91% of the atoms' spin on one Ti, it has 3 O at 1.76 to 2.05 Å, where Al had 4 O at 1.74 Å (of which 1 O is now 2.19 Å away), and lies 0.7 Å off the site, and one O atom has moved 1.6 Å off its site.", "At a charge of −1, HSE06 leaves a force of 1.0 eV/Å, net of any in the perfect cell, on an atom of a localised state that misses being stable by 0.06 eV, so that state might gain up to some tenths of an eV by relaxing.", "At a charge of −3 at least one starting structure didn't settle, or rearranged the whole cell, and is left out. Where Ti has a partly filled d or f shell, its levels are less sure, since its structures and spins come from semilocal functionals, and a hybrid too can misplace such a shell.", "HSE06 often makes so wide a gap too narrow, by a few tenths of an eV or, in the widest, by over 2 eV, so levels may lie further from one edge or both than is given, and one just inside the true gap may be missed."]}, "run_times": {"this_property": ["Our DFT code, r²SCAN single point (18 atoms, 75 k-points): 11 s on 4 vCPUs (AMD EPYC).", "Our DFT code, HSE06 single point with band energies (18 atoms, 36 k-points, bands at 1 k-point): 36 s on 16 vCPUs (AMD EPYC).", "Our DFT code, r²SCAN single point with band energies (18 atoms, 108 k-points, bands at 4 k-points): 8 s on 4 vCPUs (AMD EPYC).", "Our DFT code, r²SCAN DFPT Γ-point phonons, permittivity and Born charges with their ground state (18 atoms, 75 k-points, further k-points of its own for the field's response): 34 s on 16 vCPUs (AMD EPYC).", "pydefect, finite-size charge corrections, 24 runs: 2 to 3 s each on 4 vCPUs, summing to 51 s.", "Its runs, timed or not, include those on the perfect crystal, and the semilocal search for the defect's structures."]}}